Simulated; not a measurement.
{"formula": "Cs2CdSn3Se8", "space_group": "P2_12_12_1", "property": "point defect", "of": {"defect": "F on Se's site", "site": ["Se", "4a", 0.2358, 0.6323, 0.1588]}, "method": {"name": "r²SCAN+rVV10 supercell at one k-point, searched from several starting structures in PBEsol, corrected for its size, and set against HSE06's band edges", "program": "VASP 6.6.1, with our DFT code for the band edges and the permittivity, and pydefect 0.10.1 for the correction"}, "notes": ["Only the nearest neighbours are listed, so longer bonds may be left out.", "The remaining notes are on the crystal's structure and ground state.", "The gap in r²SCAN+rVV10 is typically 20 to 30% too narrow, by our tests."], "caution": "Some of these results are doubtful; see the notes after them.", "structure": {"cell": {"a": 7.962, "b": 12.67, "c": 18.559}, "sites": [["Cs", "4a", 0.2442, 0.1844, 0.1565], ["Cs", "4a", 0.249, 0.8787, 0.0499], ["Cd", "4a", 0.0169, 0.9978, 0.3461], ["Sn", "4a", 0.0077, 0.479, 0.6535], ["Sn", "4a", 0.2341, 0.4258, 0.9847], ["Sn", "4a", 0.2393, 0.4433, 0.3231], ["Se", "4a", 0.0088, 0.1163, 0.9499], ["Se", "4a", 0.0151, 0.107, 0.7376], ["Se", "4a", 0.0253, 0.8751, 0.2298], ["Se", "4a", 0.0337, 0.8682, 0.4587], ["Se", "4a", 0.2358, 0.6323, 0.1588], ["Se", "4a", 0.2352, 0.6239, 0.9542], ["Se", "4a", 0.2411, 0.8596, 0.8506], ["Se", "4a", 0.2411, 0.6418, 0.3546]], "relaxed_in": "r²SCAN+rVV10", "starting_structure": "a measured one from the Crystallography Open Database"}, "values": {"host_band_gap_eV": 2.02, "stable_charges": [1, -1], "further_charges_may_be_stable": true, "transition_levels": [{"charges": "+1/-1", "above_valence_band_eV": 1.51, "below_conduction_band_eV": 0.51}], "formation_energy_with_fermi_level_at_valence_band_top_eV": {"+1": -0.14, "-1": 2.88}, "formation_energy_with_fermi_level_in_mid_gap_eV": 0.87, "growth_for_these_energies": {"favours_the_defect": "most", "chemical_potentials_from_elements_at_0_K_eV": {"F": -3.73, "Se": -0.48}, "in_equilibrium_with": ["solid CdSe from the Materials Project", "solid SnSe from the Materials Project", "solid Cs₂SnF₆ from the Materials Project", "solid CsSnSe₂ from Alexandria"]}}, "ground_state": {"method": "r²SCAN+rVV10", "program": "our DFT code", "energy_above_hull_meV_per_atom": 0, "magnetic_order": "none"}, "notes_on_the_results": {"notes": ["Charges from +1 to −1 were calculated, in a supercell of 112 atoms whose images lie 15.0 Å apart. There, at one mean-value k-point, away from Γ, VASP relaxed 13 defect structures with PBEsol, and then, with r²SCAN+rVV10, the best at each charge that the defect held. A relaxation stops, often at its first step in the second functional, once it is predicted to gain under 4 meV more in the first or 8 meV in the second, and that gain is counted. One that runs out of steps may have up to 50 meV left. The size correction (after Kumagai and Oba) uses a static permittivity taken as 7.8 to 11.7 by axis. In our DFT code's perturbation theory with r²SCAN a polar vibration is too near zero in frequency to fix the permittivity, and that vibration is taken as real and very soft. Of three sites it is on the one that is lowest at a charge of +1, by 0.00 and 0.21 eV in PBEsol. Its other charges were started only there, and on another site its levels may differ. Of the eight sites that Se has, only three were calculated.", "Aligned by the mean electrostatic potential, HSE06's valence-band top lies 0.27 eV below r²SCAN+rVV10's, and its conduction-band bottom 0.23 eV above r²SCAN+rVV10's, whose gap is 1.52 eV with the supercell's settings. These values leave out spin–orbit coupling, which narrows the ground state's gap by 0.08 eV. Unless it is said below, a deep level stays put while those edges move, so its depth changes by that edge's shift.", "The level (+1/−1) takes more than one electron at once, but there the charge 0 lies 0.02 eV higher with its electron self-trapped (and its self-interaction taken out), so near that a negative U isn't shown.", "At a charge of +1, it has 1 Sn at 2.02 Å and 1 Cd at 2.50 Å, where Se had 1 Sn at 2.48 Å and 1 Cd at 2.64 Å, and lies 1.2 Å off the site. At a charge of −1, it has 1 Sn at 2.21 Å and 1 Cd at 2.27 Å, where Se had 1 Sn at 2.48 Å and 1 Cd at 2.64 Å (of which 1 Sn is now 2.71 Å away), and lies 1.4 Å off the site.", "The following capture's numbers are only for information, and aren't settled, since one of its two states is never stable. At a charge of 0 the defect can capture a hole from the valence-band top, which frees 1.53 eV. The atoms then move, by 9.1 amu^½ Å in mass-weighted distance, and give 0.86 eV to phonons, so the emission peaks at 0.67 eV. Of that relaxation, 0.08 eV is the correction for the cell's size, mostly for the ions' polarisation beyond it. The motion and its forces are only those within the cell. By the forces that set off that motion, the phonons' mean energy is 22 meV, and so the Huang–Rhys factor is 39. That makes the band 0.33 eV wide at half its height in the cold, and 0.51 eV at 300 K. The two states' parabolas cross 0.13 eV up, which is the classical barrier to capture without light. Any error in HSE06's gap passes into these energies. This capture is at the level (+1/0), 1.53 eV above the valence-band top and 0.48 eV below the conduction-band bottom. That isn't among the levels above, since the state at a charge of 0 misses being stable by 0.02 eV where it comes nearest. In that state the electron traps itself. 33% of its orbital is on one Sn, with 42% in all on three Se and 10% on one F nearby. The Sn's bond to F, of 2.02 Å, lengthens by 0.19 Å, and its 3 bonds to Se, of 2.47 to 2.55 Å, lengthen by between 0.10 and 0.15 Å. The Sn moves 0.35 Å relative to those neighbours.", "With the Fermi level at the valence-band top, the formation energy is 1.40 eV at a charge of 0. By these runs that charge is never stable.", "F₂ is taken as no richer than at 1000 K and 1 bar, and all else is at 0 K. With the Fermi level less than 0.14 eV above the valence-band top its energy is below zero, so it would form until it had pushed the Fermi level back."], "on_the_method": {"known_error": "Twenty donors' levels were 0.15 eV from measured ones on average, but the seven deeper than 0.1 eV were 0.4 off and the worst 1.4; formation energies were 0.5 eV off for Schottky and Frenkel pairs, nearly all in halides, and a like calculation of neutral oxygen vacancies was 0.8 eV off."}}, "run_times": {"this_property": ["Our DFT code, r²SCAN single point, 2 runs (56 atoms): 22 s (6 k-points) and 2.6 min (24 k-points) on 16 vCPUs.", "Our DFT code, r²SCAN single point with band energies, 3 runs (56 atoms, 6 k-points): from 2.4 min (bands at 27 k-points) to 6.4 min (bands at 14 k-points) on 16 vCPUs (Intel Xeon), summing to 13 min.", "Our DFT code, HSE06 single point with band energies (56 atoms, 4 k-points, bands at 1 k-point): 24 min on 32 vCPUs (Intel Xeon).", "Our DFT code, r²SCAN single point with band energies (56 atoms, 18 k-points, bands at 4 k-points): 55 s on 16 vCPUs (AMD EPYC).", "Our DFT code, r²SCAN DFPT Γ-point phonons, permittivity and Born charges with their ground state (56 atoms, 12 k-points, 24-point k-mesh for the density and further k-points of its own for the field's response): 31 min on 16 vCPUs (AMD EPYC).", "pydefect, finite-size charge corrections, 15 runs: 2 to 5 s each on 4 vCPUs (AMD EPYC), summing to 39 s.", "Its runs, timed or not, include those on the perfect crystal, and any on an element, but not those behind its hull of competing phases."]}}